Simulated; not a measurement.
{"formula": "RbInPaCl6", "space_group": "P-31c", "property": "relaxed structure and formation energy", "method": {"name": "r²SCAN+rVV10", "program": "dft", "known_error": "On compounds of Pa to Cm in our tests, with or without rVV10, it missed over 50 measured formation enthalpies by 0.07 to 0.08 eV per atom and 147 volumes by 2.2% on average. Its competing phases and elements may have used any of our builds. Put on one zero, their energies agreed within 0.13 meV per atom in nine of ten, but about one magnetic run in fifty ended in another state."}, "notes": ["A learned potential took the relaxation's first steps, and DFT finished it. No distortion of lower symmetry was looked for, except any that an order of spins or orbitals brings, so the crystal may be unstable against one.", "The values with spin–orbit coupling rest on a further run, with no atom moved and the spins started along c. All the others leave it out. With Pa to Cm we haven't tested the coupling's effect on the formation energy against measurement, and it can differ much between functionals and between programs.", "The hull is built from a list of measured and predicted phases of these elements, in the same method. Most of those were relaxed by a learned potential and then loosely by DFT, which in a few left the potential's cell as it was.", "In our tests the cohesive energies of Th to Cm missed by up to 1 eV per atom.", "The formation energy is relative to bcc Rb, fcc In, tetragonal Pa and Cl₂ molecules.", "Our list of phases has no other structure of this formula, so none was compared.", "Few compounds of Pa have been made, so a missing competing phase is likelier than usual.", "A partly filled 5f shell has several states in r²SCAN, and a calculation can end in one that is up to 0.1 eV per atom above the lowest, with another gap and another ranking of the magnetic orders.", "The moments on protactinium are the spins alone, without the orbital moment, which opposes the spin and is usually as large or larger. The real moments on protactinium, and their order, may be quite different, or they may vanish.", "Protactinium has no stable isotope, so this crystal is radioactive.", "With spin–orbit coupling a gap in r²SCAN+rVV10 is usually too narrow, so it needn't be nearer the real one than the gap without.", "r²SCAN+rVV10 can choose the wrong magnetic order, or give one to a crystal that really has none."], "caution": "Some of these results are doubtful; see the notes after them.", "structure": {"cell": {"a": 7.936, "c": 11.269}, "sites": [["Rb", "2c", "1/3", "2/3", 0.25], ["In", "2b", 0, 0, 0], ["Pa", "2d", "2/3", "1/3", 0.25], ["Cl", "12i", 0.0595, 0.3865, 0.6184]], "relaxed_in": "r²SCAN+rVV10", "before_relaxation": {"source": "a calculated one from the Alexandria database", "space_group": "P-31c", "cell": {"a": 7.977, "c": 12.316}, "sites": [["Rb", "2c", "1/3", "2/3", 0.25], ["In", "2b", 0, 0, 0], ["Pa", "2d", "2/3", "1/3", 0.25], ["Cl", "12i", 0.0625, 0.3882, 0.6273]]}}, "values": {"formation_energy_eV_per_atom": -2.005, "energy_above_hull_meV_per_atom": 41, "cohesive_energy_eV_per_atom": 4.03, "band_gap_eV": 1.27, "gap_is_direct": true, "least_direct_gap_eV": 1.27, "density_g_per_cm3": 3.48, "volume_Å3_per_atom": 34.15, "magnetic_order": "ferromagnetic", "kind_of_order_is_decided_in_this_method": false, "net_moment_μB_per_formula_unit": 1.0, "formation_energy_with_spin_orbit_eV_per_atom": -2.001, "band_gap_with_spin_orbit_eV": 1.01, "dimensions_of_bonding": 3, "is_polar": false, "nearest_neighbours_Å": {"Pa–Cl": 2.65, "In–Cl": 3.16, "Rb–Cl": 3.28}, "neighbours": {"Rb": "6 Cl at 3.28 Å", "In": "6 Cl at 3.16 Å", "Pa": "6 Cl at 2.65 Å [PaCl₆ octahedron]", "Cl": "1 Pa at 2.65 Å, 1 In at 3.16 Å and 1 Rb at 3.28 Å"}, "lowest_mixture_of_other_formulas": [{"formula": "Rb2PaCl6", "space_group": "P6_3mc", "share_of_atoms": 0.5, "formation_energy_eV_per_atom": -2.368, "structure_is_by_analogy": true}, {"formula": "PaCl4", "space_group": "I4_1/a", "share_of_atoms": 0.278, "formation_energy_eV_per_atom": -2.297, "structure_is_by_analogy": true}, {"formula": "In7Cl9", "space_group": "Pa-3", "share_of_atoms": 0.198, "formation_energy_eV_per_atom": -1.137, "structure_is_from": "the Materials Project"}, {"formula": "In", "share_of_atoms": 0.025}], "energy_above_that_mixture_meV_per_atom": 41}, "notes_on_the_results": {"notes": ["Through its 6 Cl, In shares corners with 6 Pa. Through its 6 Cl, Pa shares corners with 6 In. That count leaves out Rb.", "The PaCl₄ in the mixture lies 2 meV per atom below a measured form, which is in space group I4_1/amd (COD 4031206).", "The magnetic order is undecided, since the lowest states are too close to rank with confidence. The spins lie 7.3 Å or more apart and hardly couple, so they would be paramagnetic at all but the lowest temperatures.", "The band gap is direct, at M. Both edges of the gap belong to the majority spin. The valence bands are as high at Γ, to within 0.01 eV. r²SCAN puts the filled 5f levels of protactinium too high and the empty ones too low, so the real gap may be much wider than r²SCAN's, as it was by 1.5 to 2 eV in our tests of three dioxides."]}, "run_times": {"relaxation_and_ground_state": ["The learned potential PET-MAD, first guess at the structure, which DFT may not use (18 atoms): 17 s on 4 vCPUs (Intel Xeon).", "r²SCAN+rVV10 single point, 4 runs (18 atoms, 18 k-points): from 13 s (light settings) to 31 s (spin-polarised) on 4 vCPUs (Intel Xeon), summing to 93 s.", "r²SCAN+rVV10 single point, 7 runs (spin-polarised, light settings): from 8 s (18 atoms, 32 k-points) to 31 s (36 atoms, 24 k-points) on 16 vCPUs, summing to 2.2 min.", "r²SCAN+rVV10 relaxation, 3 runs (18 atoms, spin-polarised): from 12 s to 17 s (both of those: 81 k-points, 2 steps) on 16 vCPUs, summing to 42 s.", "r²SCAN+rVV10 single point with band energies, 3 runs (18 atoms, spin-polarised): from 6 s (12 k-points, bands at 11 k-points) to 62 s (81 k-points, bands at 20 k-points) on 16 vCPUs, summing to 1.7 min.", "r²SCAN+rVV10+SOC single point with band energies, 2 runs (18 atoms, 12 k-points): 48 s (with a search for the band edges over many further k-points) and 56 s (bands at 11 k-points) on 16 vCPUs (Intel Xeon).", "Together these used 1.8 vCPU-hours."]}}